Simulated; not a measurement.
{"formula": "Sc2Pt4InAl", "space_group": "P-3m1", "property": "electric field gradients and quadrupole couplings", "method": {"name": "r²SCAN", "program": "dft", "known_error": "These runs use's own PAW data, which differ from the ground state's."}, "notes": ["The gradients are for atoms at rest. Vzz is the tensor's principal value of largest size. A coupling is the size of eQVzz/h, for the isotope's tabulated quadrupole moment Q (Stone, IAEA, INDC(NDS)-0833, 2021). A site's number counts its element's sites in the structure's order.", "Spin–orbit coupling is left out, which can move the gradients at and beside Pt and In. In our tests it moved some heavy elements' by next to nothing, and Bi's in Bi₂Se₃ by over half."], "caution": "Some of these results are doubtful; see the notes after them.", "structure": {"cell": {"a": 4.347, "c": 8.746}, "sites": [["Sc", "2d", "1/3", "2/3", 0.2554], ["Pt", "2d", "1/3", "2/3", 0.5835], ["Pt", "2d", "1/3", "2/3", 0.8983], ["In", "1a", 0, 0, 0], ["Al", "1b", 0, 0, 0.5]], "relaxed_in": "r²SCAN", "starting_structure": "a calculated one from the Open Quantum Materials Database"}, "values": {"sites": {"Sc": {"Vzz_1e21_V_per_m2": -1.88, "asymmetry": 0.0, "isotope": "45Sc", "quadrupole_coupling_size_MHz": 9.99, "highest_NQR_line_MHz": 2.14}, "Pt1": {"Vzz_1e21_V_per_m2": -17.1, "asymmetry": 0.0, "Vzz_axis": "along c (along its bonds to Pt and Sc)"}, "Pt2": {"Vzz_1e21_V_per_m2": -20.1, "asymmetry": 0.0, "Vzz_axis": "along c (towards a neighbouring Pt)"}, "In": {"Vzz_1e21_V_per_m2": 15.2, "asymmetry": 0.0, "isotope": "115In", "quadrupole_coupling_size_MHz": 284, "highest_NQR_line_MHz": 47.3}, "Al": {"Vzz_1e21_V_per_m2": 3.62, "asymmetry": 0.0, "isotope": "27Al", "quadrupole_coupling_size_MHz": 12.8, "highest_NQR_line_MHz": 3.85}}}, "ground_state": {"method": "r²SCAN", "program": "dft", "energy_above_hull_meV_per_atom": 45, "magnetic_order": "none"}, "notes_on_the_results": {"notes": ["By Löwdin's projections in the DFT code, Pt1's d orbitals hold 9.05 electrons, and dxy + dx²−y² − (dxz + dyz)/2 − dz² is −0.06, with z along the axis of Vzz; Pt2's d orbitals hold 9.09 electrons, and dxy + dx²−y² − (dxz + dyz)/2 − dz² is −0.05, with z along the axis of Vzz. These counts move charge from anions to cations, so they compare only between sites with like neighbours, and to about 0.03 electron. A positive imbalance makes Vzz more positive, but uneven p orbitals, which aren't counted, often outweigh it.", "The gradient at Pt1 and Pt2 is what is left of large parts that cancel.", "At Sc, In and Al, a coarser mesh of k-points may change the gradient by up to a quarter, or by 0.04 × 10²¹ V/m² where it is small.", "We haven't compared a gradient at Pt1 and Pt2 with measurement, so the known error doesn't cover it."]}, "run_times": {"this_property": ["r²SCAN single point with electric field gradients (8 atoms, 3,087 k-points): 47 s on 4 vCPUs (Intel Xeon).", "r²SCAN single point with electric field gradients on a coarser k-mesh as a check (8 atoms, 1,800 k-points): 42 s on 4 vCPUs (Intel Xeon).", "r²SCAN single point (8 atoms, 882 k-points): 20 s on 4 vCPUs (AMD EPYC).", "Together these used 7.3 vCPU-minutes."]}}